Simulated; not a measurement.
{"step": "Ti(N(CH3)2)3(Cp)* → Ti(N(CH3)2)2(Cp)* + N(CH3)2*", "abbreviations": {"Cp": "cyclopentadienyl, C5H5"}, "face": "C54-TiSi₂(111)", "about": "Part of a network of reactions for the thermal atomic layer deposition of TiSi2 on itself. The slab was cut from the crystal at rev-vdW-DF2's lattice (a = 4.805, b = 8.267, c = 8.541 Å), and is 6.9 Å thick, with its lowest 42% of atoms held and Si outermost. In rev-vdW-DF2 it had the lowest surface energy of 26 endings of 9 low-index faces that aren't polar, each in its smallest cell, at chemical potentials midway between those of the film's equilibria with its two neighbouring solids. In rev-vdW-DF2's tests of this slab with Cl, CO and an adatom, a finer k-mesh than the energies' moved an energy of adsorption by up to 0.01 eV (1.1%), a wider cell (where the site was the same) by 0.006 eV (0.5%), and more held layers by 0.04 eV (3.5%), where the percentages are of those energies' mean size. The film is taken to be this form of the crystal, though it may grow in another, or be amorphous.", "method": "Plane-wave PAW DFT in our DFT code. rev-vdW-DF2 made the structures and vibrations, from starts that learned potentials proposed, and r²SCAN+rVV10, optB88-vdW and RPBE are single points on those structures. optB88-vdW is close kin to rev-vdW-DF2, so their agreement shows little, and RPBE has no dispersion, so it binds large fragments too weakly. A star marks what is adsorbed. Each fragment is alone in its cell on a clean face, where a film that grows is crowded and rough. Energies are electronic, with no zero-point energy unless they say so. The slab is Ti32Si64, with its lowest 40 atoms held, in a cell of 1.82 nm² by 27.5 Å, with a dipole correction. Its k-mesh is 2×2 shifted for structures and 2×2 shifted for energies, which are extrapolated from a Gaussian smearing of 0.2 eV. Each energy had a search for lower electronic states. rev-vdW-DF2's also tested for a magnet, and the other methods have spin only where it found one. Wavenumbers are with the slab held still, so by the reduced mass the stretch of a bond to one of its atoms is too low, by up to about half where that atom is much the lighter. Reactants and products are each at their lowest found, and apart, from runs that aren't among those timed here. For a metal complex that any cycle doses, a whole silane, H2, O2, O3 and N2O, that is only among the forms in which it lands from the gas. Free molecules and solids were relaxed in rev-vdW-DF2 too, in cells and meshes of their own, and each method has one cutoff for them and the slab. Atoms count as bonded within 1.22 times the sum of their covalent radii plus 0.1 Å, and hollows of different stacking aren't told apart.", "search": "The learned potential PET-MAD began 18 scans and 40 guesses with the bonds half made, and refined the lowest, which it also tried at 24 other places. Another learned potential climbed from 32 copies of the lowest tops. DFT tried 5 of the lowest paths, and a lower one may exist. Moves between sites and conformers are taken to be faster than the step. One calculator jumped between all these structures, which is the likely cause of any warning on its trajectory's energy.", "known_errors": ["Against 15 barriers of small molecules on Ru, Rh, Ir and NiAl, derived from measurements (three are those of functionals that match molecular beams, one of them RPBE), the mean absolute error was 0.41 eV (46% of the mean size) in rev-vdW-DF2, 0.50 (55%) in r²SCAN+rVV10, 0.35 (39%) in optB88-vdW and 0.16 (18%) in RPBE. On average rev-vdW-DF2 put the 7 from the gas 0.56 eV (77%) too low, the 5 splittings on the surface 0.29 eV (31%) too low and the 3 recombinations 0.28 eV (22%) too high. In rev-vdW-DF2, 29 differences between them of over 0.2 eV (0.87 on average) were 58% off, and 86% had the right sign. So rev-vdW-DF2 missed our pass mark (0.2 eV and 25%, with differences under 50% off and 85% right in sign). RPBE met it. Trends between faces are barely tested. No measured case had a halogen, a precursor or a large ligand, or was on Mo or a silicide.", "In all 26 whole reactions that were checked against tabulated enthalpies (of metal halides, carbonyls and RuO₄), all four methods put the way from the gaseous precursor to the film too far uphill, by a mean 1.6 to 1.9 eV a molecule (47% to 57% of the mean size). Their spread doesn't show this error, and how it's shared among the steps is unknown.", "A random 162 steps were searched again on PET-MAD alone, about three times as hard and from another seed. In rev-vdW-DF2 its top was over 0.1 eV lower (about 14% of a typical barrier) in 24, and that much higher in 11. Only 10 of the lower ones were converged saddles that lead to the products, and those were at most 0.5 eV lower.", "As a test of the program alone, VASP made r²SCAN+rVV10 single points on the same structures for 1099 steps of smaller fragments without spin. Its barriers differed from our DFT code's by a mean 0.004 eV (0.6% of their mean size), and by at most 0.03."], "outcome": "The top is a saddle that was converged on DFT's forces, with a negative curvature along its mode. DFT relaxations from its two sides gave the structures before and after it. Those could stop at 0.05 eV/Å, so either may be a shelf and no true minimum.", "top_above_the_reactants_eV": {"rev-vdW-DF2": 0.73, "r²SCAN+rVV10": 0.8, "optB88-vdW": 0.76, "RPBE": 0.64, "range": "0.16 eV, 22% of their mean size (0.07 eV without RPBE)"}, "top_above_the_free_molecule_eV": {"rev-vdW-DF2": -0.51, "r²SCAN+rVV10": -0.55, "optB88-vdW": -0.62, "RPBE": 1.12, "range": "1.74 eV, 249% of their mean size (0.11 eV without RPBE)", "signs": "differ, but only by RPBE's"}, "reaction_energy_eV": {"rev-vdW-DF2": -1.01, "r²SCAN+rVV10": -1.0, "optB88-vdW": -0.89, "RPBE": -0.27, "range": "0.74 eV, 93% of their mean size (0.12 eV without RPBE)", "signs": "agree"}, "rates": {"about": "By transition-state theory, at kT/h over the highest in free energy of the top and the two sides, with no tunnelling, diffusion or count of equivalent paths. Where two fragments meet, a constant is per site, and is to be multiplied by both coverages. The adsorbate's atoms vibrate harmonically on a rigid slab, with imaginary modes and those under 50 cm⁻¹ raised to that, which understates the entropy of what is loosely bound.", "°C": [200, 300, 400], "forward": {"rev-vdW-DF2_zero_point_change_to_the_top_eV": -0.03, "rev-vdW-DF2_prefactor_over_the_top_at_300_°C_per_s": "5.1e+12", "log10_rate_constant_per_s": {"rev-vdW-DF2": [5.2, 6.5, 7.4], "r²SCAN+rVV10": [4.4, 5.9, 6.9], "optB88-vdW": [4.9, 6.3, 7.3], "RPBE": [6.1, 7.3, 8.1], "range": [1.7, 1.4, 1.2], "range_without_RPBE": [0.8, 0.6, 0.5]}}, "backward": {"rev-vdW-DF2_zero_point_change_to_the_top_eV": -0.07, "rev-vdW-DF2_prefactor_over_the_top_at_300_°C_per_s": "2.4e+14", "log10_rate_constant_per_s": {"rev-vdW-DF2": [-3.5, -0.3, 1.9], "r²SCAN+rVV10": [-4.2, -0.9, 1.4], "optB88-vdW": [-2.4, 0.6, 2.7], "RPBE": [5.5, 7.1, 8.2], "range": [9.7, 8.0, 6.8], "range_without_RPBE": [1.8, 1.5, 1.3]}}, "from_the_gas": {"about": "Of an ideal gas that is trapped at every collision, and then either leaves or takes this step, on 15 sites a nm².", "collisions_per_site_and_s_at_10_Pa": [5200.0, 4700.0, 4300.0], "log10_chance_per_collision": {"rev-vdW-DF2": [-3.1, -3.8, -4.3], "r²SCAN+rVV10": [-2.6, -3.4, -3.9], "optB88-vdW": [-1.9, -2.8, -3.4], "RPBE": [-20.4, -18.1, -16.5], "range": [18.5, 15.3, 13.1], "range_without_RPBE": [1.2, 1.0, 0.9]}}}, "in_rev-vdW-DF2": {"apart": {"Ti(N(CH3)2)3(Cp)*": "N to 1 Si", "Ti(N(CH3)2)2(Cp)*": "Ti to 3 Si and 1 Ti; N to 1 Si (×2)", "N(CH3)2*": "N to 1 Si and 1 Ti"}, "along_the_path": {"before": {"eV_against_the_top_on_the_structures_mesh": -0.61, "parting_Ti1–N6_Å": 2.24, "bonded": "N to 1 Si"}, "top": {"eV_against_the_top_on_the_structures_mesh": 0.0, "parting_Ti1–N6_Å": 3.38, "bonded": "N to 1 Si"}, "after": {"eV_against_the_top_on_the_structures_mesh": -1.15, "parting_Ti1–N6_Å": 5.85, "bonded": "Ti to 1 Si; N to 1 Si and 1 Ti"}}, "at_the_top": {"bonds_to_the_slab_Å": {"N6–Si(s)": [1.82]}, "own_bonds_Å": {"C2–N6": 1.47, "N6–C7": 1.47, "Ti1–N15": 1.95, "C11–N15": 1.46, "N15–C16": 1.45, "Ti1–C20": 2.61, "Ti1–N24": 1.88, "C20–N24": 1.46, "N24–C25": 1.45, "Ti1–C29": 2.4, "Ti1–C31": 2.38, "C29–C31": 1.41, "Ti1–C33": 2.35, "C31–C33": 1.42, "Ti1–C35": 2.35, "C33–C35": 1.42, "Ti1–C37": 2.36, "C29–C37": 1.42, "C35–C37": 1.42}, "bader_charge_e": -0.22, "bader_charges_e": {"Ti1": 1.76, "C2": 0.31, "N6": -1.35, "C7": 0.3, "C11": 0.34, "N15": -1.08, "C16": 0.34, "C20": 0.27, "N24": -1.09, "C25": 0.35, "C29": -0.12, "C31": -0.16, "C33": -0.16, "C35": -0.12, "C37": -0.13}, "work_function_eV": {"clean": 4.68, "with_it": 3.52}, "largest_move_of_a_slab_atom_Å": 0.31, "wavenumbers_cm-1": "39i 43 50 54 59 69 72 88 99 122 129 141 149 165 179 192 203 208 230 235 246 260 269 273 287 310 314 332 341 362 370 373 408 492 549 565 596 597 789 804 813 830 835 879 891 899 900 947 1011 1017 1020 1028 1032 1038 1056 1056 1062 1064 1092 1103 1105 1114 1126 1132 1150 1201 1220 1236 1252 1362 1365 1369 1380 1381 1385 1398 1405 1410 1417 1423 1423 1427 1428 1430 1433 1436 1437 1444 1453 1455 1460 2836 2854 2854 2857 2863 2868 2899 2902 2903 2911 2931 2946 2966 2992 3011 3037 3054 3075 3113 3124 3137 3141 3159", "structure_Å": "Ti1 0.00 0.00 3.23; C2 3.59 2.06 2.62; H3 3.55 2.00 3.72; H4 4.65 2.22 2.34; H5 3.03 2.95 2.29; N6 3.03 0.84 2.01; C7 3.80 -0.34 2.42; H8 3.42 -1.23 1.91; H9 3.72 -0.50 3.50; H10 4.88 -0.25 2.16; C11 1.03 -1.92 5.33; H12 0.26 -2.56 4.88; H13 1.98 -2.48 5.35; H14 0.73 -1.75 6.39; N15 1.19 -0.66 4.63; C16 2.09 0.18 5.39; H17 3.08 -0.31 5.51; H18 2.25 1.15 4.92; H19 1.71 0.35 6.42; C20 -0.38 -2.48 2.49; H21 -0.72 -2.78 1.48; H22 -0.37 -3.37 3.14; H23 0.67 -2.14 2.37; N24 -1.22 -1.42 3.04; C25 -2.61 -1.82 3.15; H26 -2.71 -2.67 3.85; H27 -3.00 -2.15 2.17; H28 -3.23 -0.99 3.51; C29 -1.93 1.40 3.00; H30 -2.77 1.09 2.38; C31 -0.81 2.13 2.55; H32 -0.63 2.48 1.53; C33 0.07 2.31 3.65; H34 1.03 2.81 3.62; C35 -0.51 1.69 4.78; H36 -0.09 1.64 5.78; C37 -1.74 1.10 4.37; H38 -2.41 0.54 5.01; Si(s) 2.92 1.01 0.20"}}, "notes": ["Ti(N(CH3)2)3(Cp)* is taken as it lands from the gas, with no full bond from its Ti to the slab. A form with one may be much lower, and may be the one in which it lands on another face.", "Whatever has over nine atoms other than H is in a wider cell than the rest. Each energy is taken against its own cell's clean slab.", "In RPBE the reactant lies above the free molecule at this structure, so that method's rates here mean little."], "run_times": ["a search for a fragment's poses with the learned potential PET-MAD (134 atoms): 1,696 s on 16 vCPUs (AMD EPYC).", "a search for a step's saddles with the learned potential PET-MAD (134 atoms): 3,873 s on 16 vCPUs (AMD EPYC).", "rev-vdW-DF2 search for a saddle and its ends in our DFT code, with the learned potential PET-MAD choosing the steps, 4 runs (134 atoms): 575 to 4,337 s each on 16 vCPUs (AMD EPYC).", "rev-vdW-DF2 relaxation of a slab in our DFT code (96 atoms): 48 s on 16 vCPUs (AMD EPYC).", "rev-vdW-DF2 single point on a slab in our DFT code, with a search for lower electronic states, 3 runs (96 to 134 atoms): 40 to 338 s each on 16 vCPUs (AMD EPYC, Intel Xeon).", "r²SCAN+rVV10 single point on a slab in our DFT code, with a search for lower electronic states, 2 runs (96 to 134 atoms): 114 to 135 s each on 16 vCPUs (AMD EPYC).", "optB88-vdW single point on a slab in our DFT code, with a search for lower electronic states, 2 runs (96 to 134 atoms): 45 to 49 s each on 16 vCPUs (AMD EPYC).", "RPBE single point on a slab in our DFT code, with a search for lower electronic states, 2 runs (96 to 134 atoms): 27 to 149 s each on 16 vCPUs (AMD EPYC, Intel Xeon).", "searches for saddles and their ends with a learned potential, and not DFT (134 atoms): 36 s on one shared H100.", "rev-vdW-DF2 force constants of an adsorbate by finite differences in our DFT code, 7 runs (134 atoms): 1,022 to 3,234 s each on 16 vCPUs (AMD EPYC, Intel Xeon)."]}